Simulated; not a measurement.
{"formula": "C12H22CaO14", "space_group": "C2", "property": "surface energy and band edges", "of": {"face": "(1 0 1)", "termination": "H (out of HO2), with O at 0.27 Å, H at 0.79 Å, 2 H at 0.98 Å, 2 O (out of HO2) at 1.11 Å and H at 1.37 Å beneath it as cut"}, "method": {"name": "r²SCAN+rVV10 on a slab, with HSE06 for the band edges that are marked so", "program": "dft", "known_error": "In our tests on ten faces, ionisation energies were on average 0.4 eV off in HSE06 and 0.8 in r²SCAN, and up to 1.1 and 1.7 too low (MgO), and seven faces' affinities 0.3 and 0.4 eV off on average, and up to 0.9 and 1.2; the surface energy is untested."}, "notes": ["The band edges are the crystal's own, and leave out the face's states in the gap.", "Layers, chains or molecules can stay where the learned potential left them, with forces under the limit, so the outer atoms' moves are unsure.", "The cut isn't flat, but goes round some atoms.", "The cut breaks 3.6 Ca–O (2.40 to 2.43 Å) bonds per nm², besides 3.6 H···O (1.74 to 1.84 Å) hydrogen bonds, for the two new faces together.", "The slab is bare and stoichiometric. A learned potential (PET-OMat) chose its cut and starting positions, from which r²SCAN+rVV10 relaxed it, with its middle held. A reconstruction may have been missed.", "The remaining notes are on the crystal's structure and ground state.", "The gap in r²SCAN+rVV10 is typically 20 to 30% too narrow, by our tests."], "structure": {"cell": {"a": 15.56, "b": 5.747, "c": 8.988, "beta": 100.54}, "sites": [["Ca", "2a", 0, 0.0054, 0], ["H", "4c", 0.0144, 0.8849, 0.3705], ["H", "4c", 0.0817, 0.5431, 0.0877], ["H", "4c", 0.12, 0.743, 0.8236], ["H", "4c", 0.1151, 0.5696, 0.3626], ["H", "4c", 0.1289, 0.1958, 0.2562], ["H", "4c", 0.1209, 0.9739, 0.4608], ["H", "4c", 0.1163, 0.0625, 0.6648], ["H", "4c", 0.1882, 0.4134, 0.6168], ["H", "4c", 0.2116, 0.9058, 0.1873], ["H", "4c", 0.2242, 0.5286, 0.0865], ["H", "4c", 0.2491, 0.3587, 0.389], ["C", "4c", 0.0801, 0.9279, 0.3529], ["C", "4c", 0.118, 0.7177, 0.2863], ["C", "4c", 0.1201, 0.3129, 0.8392], ["C", "4c", 0.1472, 0.0753, 0.7844], ["C", "4c", 0.2122, 0.7623, 0.2681], ["C", "4c", 0.2467, 0.051, 0.7941], ["O", "4c", 0.064, 0.6771, 0.1435], ["O", "4c", 0.0716, 0.1215, 0.252], ["O", "4c", 0.0956, 0.3185, 0.9651], ["O", "4c", 0.1156, 0.9, 0.8698], ["O", "4c", 0.1248, 0.4842, 0.7541], ["O", "4c", 0.2354, 0.3399, 0.2788], ["O", "4c", 0.2382, 0.3301, 0.5885]], "relaxed_in": "r²SCAN+rVV10", "starting_structure": "a measured one from the Crystallography Open Database", "slab": {"atoms": 245, "thickness_A": 17.8, "surface_cell": {"a": 5.75, "b": 19.34, "gamma": 90.0}}}, "values": {"surface_energy_J_per_m2": 0.33, "ionisation_energy_eV": 6.86, "electron_affinity_eV": 1.56, "ionisation_energy_hse06_eV": 7.67, "electron_affinity_hse06_eV": 1.06, "gap_at_face_eV": 4.4, "filled_surface_states_above_valence_top_eV": 0.72, "empty_surface_states_below_conduction_bottom_eV": 0.18, "tensile_surface_stress_averaged_over_directions_N_per_m": 0.2, "outer_atoms_move_out_from_slab_middle_A": {"H": -0.41}}, "ground_state": {"method": "r²SCAN+rVV10", "program": "dft", "energy_above_hull_meV_per_atom": 182, "magnetic_order": "none"}, "notes_on_the_results": {"notes": ["The remaining notes are on the crystal's structure and ground state.", "Its volume ends 6% smaller than in the measured structure from which it began. The calculation leaves out thermal and zero-point expansion."]}, "run_times": {"this_property": ["The learned potential PET-OMat, first guess at the structure, which DFT may not use (49 atoms): 21 s on 4 vCPUs (AMD EPYC).", "The learned potential PET-OMat, screening and relaxations of candidate slabs, 5 runs: from 11 s (at most 128 atoms) to 16 min (at most 200 atoms, 7 faces) on 16 vCPUs, summing to 35 min.", "r²SCAN+rVV10 relaxation in a fixed cell, 6 runs (cell with vacuum): from 37 s (98 atoms, 9 k-points, 8 steps) to 85 s (245 atoms, 3 k-points, 7 steps) on 16 vCPUs (AMD EPYC), summing to 6.0 min.", "r²SCAN+rVV10 single point, 12 runs: from 13 s (49 atoms, 48 k-points) to 95 s (245 atoms, 8 k-points, cell with vacuum) on 16 vCPUs (AMD EPYC), summing to 6.2 min.", "r²SCAN+rVV10 single point with band energies, 5 runs: from 7 s (49 atoms, 16 k-points, bands at 1 k-point) to 3.2 min (245 atoms, 8 k-points, bands at 13 k-points, cell with vacuum) on 16 vCPUs (AMD EPYC), summing to 6.5 min.", "HSE06 single point with band energies (49 atoms, 16 k-points, bands at 2 k-points): 59 s on 16 vCPUs (AMD EPYC).", "HSE06 single point, 3 runs (cell with vacuum): from 66 s (98 atoms, 3 k-points) to 2.9 min (147 atoms, 3 k-points) on 16 vCPUs (AMD EPYC), summing to 5.5 min.", "Together these used 16 vCPU-hours.", "These runs were for 3 cuts of its faces together."]}}